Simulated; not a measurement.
{"formula": "RbAg2ZnF8", "space_group": "P-1", "property": "relaxed structure and formation energy", "method": {"name": "r²SCAN", "program": "dft", "known_error": "On oxides and halides in our tests, it missed measured formation enthalpies by 0.07 eV per atom and volumes by 1% on average. Its competing phases and elements may have used any of our builds. Put on one zero, their energies agreed within 0.13 meV per atom in nine of ten, but about one magnetic run in fifty ended in another state."}, "notes": ["A learned potential took the relaxation's first steps, and DFT finished it. No distortion of lower symmetry was looked for, except any that an order of spins or orbitals brings, so the crystal may be unstable against one.", "The hull is built from a list of measured and predicted phases of these elements, in the same method. Most of those were relaxed by a learned potential and then loosely by DFT, which in a few left the potential's cell as it was.", "In our tests the cohesive energies of 22 transition metals missed by 0.4 eV per atom on average, and a compound carries its elements' errors in proportion.", "The states at the Fermi level are averaged over about 0.1 eV.", "A label such as F1 counts that element's sites, in the structure's order.", "The formation energy is relative to bcc Rb, fcc Ag, hcp Zn and F₂ molecules.", "Our list of phases has no other structure of this formula, so none was compared.", "Without a U, r²SCAN can turn an insulating oxide or halide with moments into a metal.", "r²SCAN can give a metal moments that are too large, or that the real one lacks, and can choose the wrong order."], "caution": "Some of these results are doubtful; see the notes after them.", "values": {"formation_energy_eV_per_atom": -1.865, "energy_above_hull_meV_per_atom": 75, "cohesive_energy_eV_per_atom": 3.11, "band_gap_eV": 0.0, "states_at_fermi_level_per_eV_per_atom": 0.32, "unenhanced_sommerfeld_coefficient_mJ_per_K2_per_mol_of_atoms": 0.75, "density_g_per_cm3": 4.53, "volume_Å3_per_atom": 15.84, "magnetic_order": "ferromagnetic", "kind_of_order_is_decided_in_this_method": false, "net_moment_μB_per_formula_unit": 1.0, "dimensions_of_bonding": 3, "is_polar": false, "nearest_neighbours_Å": {"Ag–F": 1.96, "Zn–F": 2.0, "Rb–F": 2.7}, "neighbours": {"Rb": "8 F at 2.70 to 3.01 Å", "Ag": "5 F (1 at 1.96, 3 at 2.02 and 1 at 2.59 Å)", "Zn": "6 F (2 at 2.00, 2 at 2.01 and 2 at 2.04 Å) [ZnF₆ octahedron, angles 81 to 99°]", "F1 and F2": "1 Zn at 2.01 to 2.04 Å, 1 Ag at 2.02 Å (Zn–F–Ag 127 to 138°) and 1 Rb at 2.84 to 2.89 Å", "F3": "1 Zn at 2.00 Å and 2 Ag at 2.02 and 2.59 Å", "F4": "1 Ag at 1.96 Å and 2 Rb at 2.70 and 3.01 Å"}, "shortest_distances_of_other_pairs_Å": {"Ag–Ag": 3.35, "Ag–Zn": 3.63, "Rb–Ag": 3.86}, "lowest_mixture_of_other_formulas": [{"formula": "RbAgF4", "space_group": "P2_1/c", "share_of_atoms": 0.5, "formation_energy_eV_per_atom": -1.921, "structure_is_by_analogy": true}, {"formula": "AgF2", "space_group": "Pbca", "share_of_atoms": 0.25, "formation_energy_eV_per_atom": -1.328, "structure_is_from": "the Materials Project"}, {"formula": "ZnF2", "space_group": "P4_2/mnm", "share_of_atoms": 0.25, "formation_energy_eV_per_atom": -2.591, "structure_is_from": "the Materials Project"}], "energy_above_that_mixture_meV_per_atom": 75}, "structure": {"cell": {"a": 4.753, "b": 4.948, "c": 8.142, "alpha": 85.24, "beta": 91.57, "gamma": 85.53}, "sites": [["Rb", "1a", 0, 0, 0], ["Ag", "2i", 0.4623, 0.4853, 0.2956], ["Zn", "1b", 0, 0, 0.5], ["F", "2i", 0.1391, 0.7642, 0.3246], ["F", "2i", 0.1913, 0.7795, 0.7013], ["F", "2i", 0.3173, 0.2435, 0.4813], ["F", "2i", 0.432, 0.2887, 0.8987]], "relaxed_in": "r²SCAN", "before_relaxation": {"source": "a calculated one from the Alexandria database", "space_group": "P-1", "cell": {"a": 4.906, "b": 5.069, "c": 8.293, "alpha": 84.75, "beta": 89.77, "gamma": 84.74}, "sites": [["Rb", "1a", 0, 0, 0], ["Ag", "2i", 0.466, 0.4863, 0.2957], ["Zn", "1b", 0, 0, 0.5], ["F", "2i", 0.1528, 0.7776, 0.3205], ["F", "2i", 0.1985, 0.7895, 0.6981], ["F", "2i", 0.3015, 0.254, 0.4805], ["F", "2i", 0.4115, 0.2998, 0.9011]]}}, "notes_on_the_results": {"notes": ["Through its 5 F, Ag shares an edge with 1 Ag, and corners with 4 Zn. Through its 6 F, Zn shares corners with 8 Ag. That count leaves out Rb.", "The magnetic order is undecided, since the lowest states are too close to rank with confidence.", "Its Fermi level lies about 0.4 eV above a gap of about 0.9 eV, with 1 electron between them for every 12 atoms."]}, "run_times": {"relaxation_and_ground_state": ["The learned potential PET-MAD, first guess at the structure, which DFT may not use (12 atoms): 14 s on 4 vCPUs (AMD EPYC).", "r²SCAN single point, 2 runs (12 atoms): 7 s (100 k-points, light settings) and 8 s (60 k-points, spin-polarised) on 4 vCPUs (AMD EPYC).", "r²SCAN single point, 28 runs (spin-polarised): from 4 s (12 atoms, 120 k-points, light settings) to 31 s (24 atoms, 240 k-points) on 16 vCPUs, summing to 4.8 min.", "r²SCAN relaxation, 2 runs (spin-polarised): 20 s (12 atoms, 216 k-points, 6 steps) and 43 s (24 atoms, 240 k-points, 4 steps) on 16 vCPUs (AMD EPYC).", "r²SCAN single point with band energies, 2 runs (12 atoms, 480 k-points, spin-polarised): 18 s (bands at 37 k-points) and 28 s (bands at 574 k-points) on 16 vCPUs (AMD EPYC).", "Together these used 1.8 vCPU-hours."]}}